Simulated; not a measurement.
{"formula": "PuOTe", "space_group": "P4/nmm", "property": "band gap", "method": {"name": "HSE06, without phonons or spin–orbit coupling", "program": "dft", "known_error": "In our tests HSE06 left no gap in two magnets that are measured to have one of about 1 eV or more."}, "notes": ["The calculation keeps the crystal's symmetry, so it could miss a gap that needs orbitals or charges to order, or atoms to pair.", "The remaining notes are on the crystal's structure and ground state.", "A partly filled 5f shell has several states in r²SCAN, and a calculation can end in one that is up to 0.1 eV per atom above the lowest, with another gap and another ranking of the magnetic orders. In our tests, r²SCAN's volumes for metals with moments on plutonium ran from 6% too small to 10% too large.", "The ground state's moments on plutonium are the spins alone, without the orbital moments that spin–orbit coupling brings. The real moments on plutonium, and their order, may be quite different, and in many such metals they vanish.", "DFT can miss strong correlation in the 5f bands of plutonium, so the real states at the Fermi level may be quite different.", "Without a U, r²SCAN can turn an insulating oxide or halide with moments into a metal.", "r²SCAN can give a metal moments that are too large, or that the real one lacks, and can choose the wrong order."], "caution": "The crystal's structure or ground state is in some doubt; see the notes after the results.", "structure": {"origin_choice": 2, "cell": {"a": 4.007, "c": 7.604}, "sites": [["Pu", "2c", 0.25, 0.25, 0.1603], ["O", "2a", 0.75, 0.25, 0], ["Te", "2c", 0.25, 0.25, 0.6313]], "relaxed_in": "r²SCAN", "starting_structure": "a calculated one from the Alexandria database"}, "values": {"band_gap_eV": 0.0}, "ground_state": {"method": "r²SCAN", "program": "dft", "energy_above_hull_meV_per_atom": 14, "band_gap_eV": 0.0, "band_gap_with_spin_orbit_eV": 0.0, "magnetic_order": "antiferromagnetic"}, "notes_on_the_results": {"notes": ["The valence and conduction bands overlap, by at least 0.12 eV.", "The remaining notes are on the crystal's structure and ground state.", "A distortion to a lower symmetry strains the crystal by up to 0.4% and shifts atoms by up to 0.03 Å, which is averaged out in the structure that is given.", "Spin–orbit coupling takes the ground state's density of states at the Fermi level from 0.20 to 0.46 per eV per atom."]}, "run_times": {"this_property": ["HSE06 single point with band energies, 4 runs (6 atoms, 140 k-points, bands at 12 k-points, spin-polarised): 9.8 to 89 min each on 16 vCPUs (Intel Xeon), summing to 2.3 h.", "PBEsol+U single point, 3 runs (6 atoms, 18 k-points, spin-polarised): 13 to 28 s each on 4 vCPUs (Intel Xeon), summing to 59 s.", "PBEsol+U search for the lowest filling of the orbitals (6 atoms, 18 k-points, spin-polarised, light settings): 88 s on 4 vCPUs (Intel Xeon).", "Together these used 36 vCPU-hours."]}}